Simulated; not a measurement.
{"formula": "KUO3Br", "space_group": "Cmcm", "property": "band gap", "method": {"name": "HSE06, without phonons or spin–orbit coupling, but for the values that name the coupling", "program": "dft", "known_error": ""}, "notes": ["The change that spin–orbit coupling makes to the gap is from HSE06 made self-consistent with it."], "caution": "The crystal's structure or ground state is in some doubt; see the notes after the results.", "values": {"band_gap_eV": 3.63, "gap_type": "direct", "valence_top_at": "Γ", "conduction_bottom_at": "Γ", "least_direct_gap_eV": 3.63, "band_gap_with_spin_orbit_eV": 3.08, "gap_type_with_spin_orbit": "indirect, but nearly direct", "least_direct_gap_with_spin_orbit_eV": 3.09}, "structure": {"cell": {"a": 6.942, "b": 17.981, "c": 4.147}, "sites": [["K", "4c", 0, 0.134, 0.25], ["U", "4c", 0, 0.4149, 0.25], ["O", "4c", 0, 0.5417, 0.25], ["O", "8g", 0.2383, 0.9102, 0.25], ["Br", "4c", 0, 0.7143, 0.25]], "relaxed_in": "r²SCAN", "starting_structure": "a calculated one, made by putting other elements into a structure from the Materials Project or the Crystallography Open Database and relaxing it with the learned potential PET-OMat"}, "ground_state": {"method": "r²SCAN", "program": "dft", "energy_above_hull_meV_per_atom": 0, "band_gap_eV": 2.02, "band_gap_with_spin_orbit_eV": 1.55, "magnetic_order": "none"}, "notes_on_the_results": {"notes": ["A uranyl group also absorbs light from about 2.5 eV (Skrodzki et al., 2018, Sci. Rep. 8, 11629), by an excitation within the group, which a band gap leaves out.", "The remaining notes are on the crystal's structure and ground state.", "The crystal's relaxation moved far from the starting structure.", "The crystal's relaxation began in space group P2_1/m with 12 atoms in the primitive cell, and ended within 0.03 Å of the higher symmetry of space group Cmcm."]}, "run_times": {"this_property": ["HSE06 single point with band energies, 2 runs (12 atoms): 22 s (12 k-points, bands at 1 k-point) and 82 s (50 k-points, bands at 7 k-points) on 16 vCPUs (AMD EPYC).", "HSE06+SOC single point with band energies (12 atoms, 12 k-points, bands at 1 k-point): 86 s on 16 vCPUs (AMD EPYC).", "Together these used 51 vCPU-minutes."]}}